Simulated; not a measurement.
{"molecule": "MoCpH2", "what": "How (cyclopentadienyl)dihydridomolybdenum ionises, takes up an electron and breaks into ions, in the gas", "formula": "C5H7Mo", "ligands": {"Cp": "cyclopentadienyl"}, "about": "Each species is calculated as one molecule in vacuum, in its lowest form found. Molecules are chosen to fill series, and some have never been made.", "series": ["The ions of MCpH2, in the gas", "The ions of MoH2X, in the gas", "The ions of MoCpX2, in the gas", "The ions of MoCpₙH2, in the gas", "The ions of MoCp₃₋ₙHₙ, in the gas", "The ions of MoCpHₙ, in the gas", "Ions by the loss of Cp from MCpH2, in the gas", "Ions by the loss of X from MoH2X, in the gas", "Ions by the loss of Cp from MoCpX2, in the gas", "Ions by the loss of Cp from MoCpHₙ, in the gas", "Ions by the loss of H from MCpH2, in the gas", "Ions by the loss of H from MoH2X, in the gas", "Ions by the loss of X from MoCpX2, in the gas", "Ions by the loss of H from MoCpₙH2, in the gas", "Ions by the loss of H from MoCp₃₋ₙHₙ, in the gas"], "method": {"program": "PySCF 2.15.1, with density fitting. Our own code converges most of its orbitals, by direct minimisation, moves the atoms, and does some of its sums in a faster order.", "structures": "Relaxed in ωB97X-D3(BJ) and def2-TZVP (def2-SVP on C and H past 12 atoms), with core potentials beyond Kr, and with diffuse s and p functions for an anion. Differences of its forces gave the harmonic vibrations. Hirshfeld's charges and spins rest on spherical, spin-restricted Hartree–Fock atoms in their ground configurations, with fractional fillings.", "search": "A neutral's shapes, conformers and spins were searched with the learned potential OrbMol-v2, and then with DFT. Each ion was relaxed in its likely spins, first in def2-SVP, from the neutral's structure, from forms that the potential proposed and, with up to 8 atoms, from stretched and bent ones. It's the lowest form that any start reached, even if its bonds changed. Other isomers weren't searched for, and may lie lower.", "energies": "Differences of single points on those structures, with all electrons and scalar relativity (X2C), in x2c-TZVPPall with diffuse s, p and d functions (on H, x2c-TZVPall with a diffuse s). Each electronic state is the lowest found in ωB97X-D3(BJ), and the other methods start from it. Open shells are unrestricted, and so is a singlet where that was found to lower it. The main method is ωB97M-V, whose VV10 term is added after convergence, and B2GP-PLYP is a double hybrid. Each species has the spin that is lowest in ωB97M-V, unless all three other functionals put another lower. PBE0, and r²SCAN more so, tend to spread a hole or an extra electron too widely, which makes such ions too stable. An anion counts only if it holds its electron, in ωB97M-V and at its own structure, since the energy of one that doesn't depends on the basis.", "CCSD(T)": "On BHandHLYP's determinant of the same state, in x2c-QZVPPall with diffuse s to f functions (on H, x2c-TZVPPall with diffuse s and p). The empty orbitals are cut to the natural ones with fillings over about 10⁻⁴, and MP2 adds the rest. The valence is correlated, with the outer core of groups 1 to 12 and the filled d shell of groups 13 and 14. It isn't extrapolated to a complete basis.", "shared_terms": "Every method's value includes the same spin–orbit shift, from two-component X2C with Boettger's screening, in a split-valence basis, with 30% exact and 70% non-collinear Slater exchange, whose spin part is scaled where a transition metal's spin would otherwise change. In tests that scaling itself lowered a state by up to 0.14 eV (2% of an ionisation energy), and which states had it isn't recorded. The shift can also miss much of a degenerate level's lowering, which matters most in small radicals of heavy metals. Adiabatic values and thresholds are for 0 K, with the same unscaled zero-point energies. Vertical ones have none. An affinity is positive where the anion lies below the neutral.", "neutrals_whose_search_was_refined_in_PBE0-D3(BJ)_in_dft": ["MoCpH2", "Cp"]}, "checks_against_measurements": ["On 24 measured vertical ionisation energies of transition metals' compounds (d⁰ and d¹⁰ halides and oxides, metallocenes and two carbonyls), ωB97M-V is off by a mean of 0.22 eV (2.3%), which passes the limit of 5% that was set beforehand, as do its trends. It had no case like this one, so this counts as unchecked.", "On 23 measured adiabatic ionisation energies of transition metals' compounds (small oxides, carbonyls, Cp compounds and three monofluorides), ωB97M-V is off by a mean of 0.22 eV (2.9%), which passes the limit of 5% that was set beforehand, as do its trends. It had no case like this one, so this counts as unchecked.", "On 36 measured adiabatic electron affinities of transition metals' compounds (mostly oxides and carbonyls, with only two halides), ωB97M-V is off by a mean of 0.20 eV (9.8%), which passes the limit of 12% that was set beforehand, as do its trends. It had no case like this one, so this counts as unchecked.", "On 14 measured vertical detachment energies (two thirds of them of metal halides' closed-shell anions), ωB97M-V is off by a mean of 0.13 eV (2.7%), but that is too few to judge. It gave no value for 1 more. Its mean signed error is -2.0%, and its largest is 0.22 eV. Its differences between related molecules are 17% off, and 5 of the 5 that are clearly not zero have the right sign. The other methods' mean errors are PBE0-D3(BJ) 11.1% on 14, r²SCAN-D4 15.0% on 14, B2GP-PLYP-D3(BJ) 5.4% on 14, CCSD(T) 1.2% on 14.", "On 16 measured thresholds of dissociative ionisation (of halomethanes, three hydrides and three carbonyls), ωB97M-V is off by a mean of 0.25 eV (2.1%), which passes the limit of 3% that was set beforehand, as do its trends. It had no case like this one, so this counts as unchecked.", "Vertical affinities and the other thresholds have no check of their own."], "check_of_the_search": "120 of these molecules, of up to 25 atoms, were drawn at random and calculated again from other starts, with twice the search. Of 63 main-group ones, 59 kept their ionisation energies and adiabatic affinity within 0.05 eV (about 0.5% of an ionisation energy), and in 1 a value changed by over 0.2 eV or only one search found the ion. Of 57 with a transition metal, 54 kept their ionisation energies and adiabatic affinity within 0.05 eV (about 0.5% of an ionisation energy), and in none a value changed by over 0.2 eV or only one search found the ion.", "check_in_a_second_code": "Psi4 1.11 repeated ωB97M-V's single points for 56 small molecules drawn at random, from its own first guess and with no search for the electronic state. Of 99 adiabatic ionisation energies and affinities, 88 agree within 0.02 eV (about 0.2% of an ionisation energy, or 1% of an affinity), and 9 differ by over 0.1 eV. In 8 of those Psi4's total energies are the higher, as they would be if it stopped in a higher state. The median difference is 0.3 meV. ", "doubts": ["Some of these results are doubtful; see the notes after them."], "ionisation": {"vertical_ionisation_energy": {"eV": {"ωB97M-V": 7.81, "PBE0-D3(BJ)": 7.79, "r²SCAN-D4": 7.76, "B2GP-PLYP-D3(BJ)": 7.73, "CCSD(T)": 7.81}, "agreement": "They agree on its sign, and span 0.08 eV (1% of ωB97M-V's).", "of_which_eV": {"spin–orbit": -0.01}}, "adiabatic_ionisation_energy": {"the_ion_is": "rearranged", "eV": {"ωB97M-V": 6.64, "PBE0-D3(BJ)": 6.62, "r²SCAN-D4": 6.75, "B2GP-PLYP-D3(BJ)": 6.56, "CCSD(T)": 6.69}, "agreement": "They agree on its sign, and span 0.19 eV (3% of ωB97M-V's).", "of_which_eV": {"zero-point": 0.23, "spin–orbit": 0.0}}, "the_ion's_relaxation_from_the_neutral's_structure_in_ωB97M-V_eV": -1.4, "the_orbital_that_is_emptied_in_ωB97M-V": {"percent_on": {"Mo 4d": 77, "H 1s": 10, "C 2p": 7}, "rms_radius_Å": 1.4, "without_that_electron_it_is_a": "triplet"}, "notes": ["MoCpH2⁺ has 1 new H–H contact at a bonding distance (0.88 Å).", "A spectrum is unlikely to show the adiabatic value, since that form is so unlike the neutral, and a barrier may lie between them.", "In the search's def2-SVP, the lowest form with the neutral's bonds is a triplet 0.5 eV higher, which may not be a minimum."]}, "attachment": {"vertical_electron_affinity": {"eV": {"ωB97M-V": 0.76, "PBE0-D3(BJ)": 0.77, "r²SCAN-D4": 0.83, "B2GP-PLYP-D3(BJ)": 0.75, "CCSD(T)": 0.85}, "agreement": "They agree on its sign, and span 0.10 eV (13% of ωB97M-V's).", "of_which_eV": {"spin–orbit": 0.0}}, "adiabatic_electron_affinity": {"eV": {"ωB97M-V": 1.11, "PBE0-D3(BJ)": 1.07, "r²SCAN-D4": 1.13, "B2GP-PLYP-D3(BJ)": 1.04, "CCSD(T)": 1.16}, "agreement": "They agree on its sign, and span 0.12 eV (11% of ωB97M-V's).", "of_which_eV": {"zero-point": 0.09, "spin–orbit": 0.0}}, "anion's_vertical_detachment_energy": {"eV": {"ωB97M-V": 1.29, "PBE0-D3(BJ)": 1.26, "r²SCAN-D4": 1.29, "B2GP-PLYP-D3(BJ)": 1.22, "CCSD(T)": 1.31}, "agreement": "They agree on its sign, and span 0.09 eV (7% of ωB97M-V's).", "of_which_eV": {"spin–orbit": 0.0}}, "the_ion's_relaxation_from_the_neutral's_structure_in_ωB97M-V_eV": -0.26, "the_extra_electron's_orbital_in_the_relaxed_anion_in_ωB97M-V": {"percent_on": {"Mo 4d": 71, "C 2p": 25}, "rms_radius_Å": 1.8, "without_that_electron_it_is_a": "quartet"}}, "breaking": {"a_threshold_is": "The least energy that an electron has to bring, for two parts at rest in their lowest forms. An ion can appear later than that, since no barrier or rate of breaking is calculated, and attachment happens only at the molecule's resonances, which aren't calculated either. A negative threshold means that the step gives out energy. To break a bond into neutrals or an ion pair, an electron usually has to excite the molecule first, which can take several eV more than the energy given. Only the breaks that are listed were calculated, and another, such as one within a ligand or the loss of H2 or HX, may need less.", "breaks": [{"parts": [{"species": "MoH2", "name": "molybdenum dihydride", "spins": {"MoH2": "quintet", "MoH2⁺": "sextet", "MoH2⁻": "sextet"}, "in_ωB97M-V_eV": {"adiabatic ionisation energy, to MoH2⁺ (rearranged)": 7.0, "adiabatic electron affinity": 1.02}, "notes": ["MoH2⁺ has 1 new H–H contact at a bonding distance (0.77 Å).", "In the search's def2-SVP, the lowest form with the neutral's bonds is a quartet 0.9 eV higher, which may not be a minimum."]}, {"species": "Cp", "name": "cyclopentadienyl radical", "spins": {"Cp": "doublet", "Cp⁺": "triplet", "Cp⁻": "singlet"}, "in_ωB97M-V_eV": {"adiabatic ionisation energy": 8.32, "adiabatic electron affinity": 1.78}}], "thresholds": [{"bond dissociation energy at 0 K": "MoCpH2 → MoH2 + Cp", "eV": {"ωB97M-V": 3.5, "PBE0-D3(BJ)": 3.36, "r²SCAN-D4": 3.23, "B2GP-PLYP-D3(BJ)": 3.64, "CCSD(T)": 3.6}, "agreement": "They agree on its sign, and span 0.41 eV (12% of ωB97M-V's).", "of_which_eV": {"zero-point": -0.2, "spin–orbit": 0.0}}, {"dissociative ionisation": "e⁻ + MoCpH2 → MoH2⁺ (rearranged) + Cp + 2 e⁻", "eV": {"ωB97M-V": 10.49, "PBE0-D3(BJ)": 10.47, "r²SCAN-D4": 10.55, "B2GP-PLYP-D3(BJ)": 10.6, "CCSD(T)": 10.61}, "agreement": "They agree on its sign, and span 0.14 eV (1% of ωB97M-V's).", "of_which_eV": {"zero-point": -0.1, "spin–orbit": 0.01}, "dissociation_energy_of_MoCpH2⁺_into_these_in_ωB97M-V_eV": 3.85}, {"dissociative ionisation": "e⁻ + MoCpH2 → MoH2 + Cp⁺ + 2 e⁻", "eV": {"ωB97M-V": 11.81, "PBE0-D3(BJ)": 11.6, "r²SCAN-D4": 11.42, "B2GP-PLYP-D3(BJ)": 11.83, "CCSD(T)": 11.99}, "agreement": "They agree on its sign, and span 0.57 eV (5% of ωB97M-V's).", "of_which_eV": {"zero-point": -0.12, "spin–orbit": 0.0}, "dissociation_energy_of_MoCpH2⁺_into_these_in_ωB97M-V_eV": 5.18}, {"dissociative attachment": "e⁻ + MoCpH2 → MoH2⁻ + Cp", "eV": {"ωB97M-V": 2.48, "PBE0-D3(BJ)": 2.37, "r²SCAN-D4": 2.26, "B2GP-PLYP-D3(BJ)": 2.71, "CCSD(T)": 2.52}, "agreement": "They agree on its sign, and span 0.45 eV (18% of ωB97M-V's).", "of_which_eV": {"zero-point": -0.27, "spin–orbit": 0.0}, "dissociation_energy_of_MoCpH2⁻_into_these_in_ωB97M-V_eV": 3.59}, {"dissociative attachment": "e⁻ + MoCpH2 → MoH2 + Cp⁻", "eV": {"ωB97M-V": 1.71, "PBE0-D3(BJ)": 1.63, "r²SCAN-D4": 1.54, "B2GP-PLYP-D3(BJ)": 1.81, "CCSD(T)": 1.78}, "agreement": "They agree on its sign, and span 0.27 eV (16% of ωB97M-V's).", "of_which_eV": {"zero-point": -0.2, "spin–orbit": 0.0}, "dissociation_energy_of_MoCpH2⁻_into_these_in_ωB97M-V_eV": 2.83}, {"ion pair": "e⁻ + MoCpH2 → MoH2⁺ (rearranged) + Cp⁻ + e⁻", "eV": {"ωB97M-V": 8.71, "PBE0-D3(BJ)": 8.74, "r²SCAN-D4": 8.86, "B2GP-PLYP-D3(BJ)": 8.77, "CCSD(T)": 8.8}, "agreement": "They agree on its sign, and span 0.15 eV (2% of ωB97M-V's).", "of_which_eV": {"zero-point": -0.1, "spin–orbit": 0.01}}]}, {"parts": [{"species": "MoCpH", "name": "(cyclopentadienyl)hydridomolybdenum", "spins": {"MoCpH": "triplet", "MoCpH⁺": "quartet", "MoCpH⁻": "sextet"}, "in_ωB97M-V_eV": {"adiabatic ionisation energy": 6.33, "adiabatic electron affinity": 0.84}}, {"species": "H", "name": "hydrogen atom", "spins": {"H": "doublet", "H⁺": "singlet", "H⁻": "singlet"}, "in_ωB97M-V_eV": {"adiabatic ionisation energy": 13.45, "adiabatic electron affinity": 0.76}}], "thresholds": [{"bond dissociation energy at 0 K": "MoCpH2 → MoCpH + H", "eV": {"ωB97M-V": 2.81, "PBE0-D3(BJ)": 2.72, "r²SCAN-D4": 2.83, "B2GP-PLYP-D3(BJ)": 2.64, "CCSD(T)": 2.74}, "agreement": "They agree on its sign, and span 0.19 eV (7% of ωB97M-V's).", "of_which_eV": {"zero-point": -0.19, "spin–orbit": -0.01}}, {"dissociative ionisation": "e⁻ + MoCpH2 → MoCpH⁺ + H + 2 e⁻", "eV": {"ωB97M-V": 9.14, "PBE0-D3(BJ)": 8.98, "r²SCAN-D4": 9.08, "B2GP-PLYP-D3(BJ)": 8.99, "CCSD(T)": 9.15}, "agreement": "They agree on its sign, and span 0.17 eV (2% of ωB97M-V's).", "of_which_eV": {"zero-point": -0.13, "spin–orbit": 0.0}, "dissociation_energy_of_MoCpH2⁺_into_these_in_ωB97M-V_eV": 2.5}, {"dissociative ionisation": "e⁻ + MoCpH2 → MoCpH + H⁺ + 2 e⁻", "eV": {"ωB97M-V": 16.26, "PBE0-D3(BJ)": 16.35, "r²SCAN-D4": 16.43, "B2GP-PLYP-D3(BJ)": 16.22, "CCSD(T)": 16.34}, "agreement": "They agree on its sign, and span 0.21 eV (1% of ωB97M-V's).", "of_which_eV": {"zero-point": -0.19, "spin–orbit": -0.01}, "dissociation_energy_of_MoCpH2⁺_into_these_in_ωB97M-V_eV": 9.62}, {"dissociative attachment": "e⁻ + MoCpH2 → MoCpH⁻ + H", "eV": {"ωB97M-V": 1.97, "PBE0-D3(BJ)": 1.84, "r²SCAN-D4": 1.82, "B2GP-PLYP-D3(BJ)": 1.92, "CCSD(T)": 1.85}, "agreement": "They agree on its sign, and span 0.15 eV (8% of ωB97M-V's).", "of_which_eV": {"zero-point": -0.24, "spin–orbit": 0.0}, "dissociation_energy_of_MoCpH2⁻_into_these_in_ωB97M-V_eV": 3.08}, {"dissociative attachment": "e⁻ + MoCpH2 → MoCpH + H⁻", "eV": {"ωB97M-V": 2.05, "PBE0-D3(BJ)": 2.13, "r²SCAN-D4": 2.15, "B2GP-PLYP-D3(BJ)": 2.14, "CCSD(T)": 2.02}, "agreement": "They agree on its sign, and span 0.13 eV (6% of ωB97M-V's).", "of_which_eV": {"zero-point": -0.19, "spin–orbit": -0.01}, "dissociation_energy_of_MoCpH2⁻_into_these_in_ωB97M-V_eV": 3.16}, {"ion pair": "e⁻ + MoCpH2 → MoCpH⁺ + H⁻ + e⁻", "eV": {"ωB97M-V": 8.37, "PBE0-D3(BJ)": 8.4, "r²SCAN-D4": 8.41, "B2GP-PLYP-D3(BJ)": 8.48, "CCSD(T)": 8.43}, "agreement": "They agree on its sign, and span 0.11 eV (1% of ωB97M-V's).", "of_which_eV": {"zero-point": -0.13, "spin–orbit": 0.0}}]}], "notes": ["In ωB97M-V the lowest dissociative ionisation here is e⁻ + MoCpH2 → MoCpH⁺ + H + 2 e⁻, at 9.14 eV. It's the lowest in the other methods too.", "In ωB97M-V the lowest dissociative attachment here is e⁻ + MoCpH2 → MoH2 + Cp⁻, at 1.71 eV. It's the lowest in the other methods too."]}, "structures": [{"species": "MoCpH2", "spin": "quartet", "⟨S²⟩_in_ωB97M-V": 3.77, "spins_relaxed": ["doublet", "quartet"], "electronic_energies_of_other_low_spins_over_this_one_eV": {"doublet": {"ωB97M-V": 0.19, "PBE0-D3(BJ)": 0.23, "r²SCAN-D4": 0.21, "B2GP-PLYP-D3(BJ)": 0.12}}, "in_ωB97X-D3(BJ)": {"parts": [{"part": "Mo", "count": 1, "Hirshfeld_charge_e": 0.41, "Hirshfeld_spin": 2.69}, {"part": "Cp", "count": 1, "distances_Å": {"Mo–C": [2.271, 2.347, 2.348, 2.388, 2.388]}, "Hirshfeld_charge_e": -0.01, "Hirshfeld_spin": 0.23}, {"part": "H", "count": 2, "distances_Å": {"Mo–H": 1.746}, "Hirshfeld_charge_e": -0.2, "Hirshfeld_spin": 0.04}], "angles_degrees": {"Cp–Mo–H": [128], "H–Mo–H": [95]}, "zero_point_energy_eV": 2.601, "atoms_Å": "Mo 0.000 0.000 0.000; C -1.010 -0.118 2.116; C -1.966 -0.622 1.205; C -1.434 -1.811 0.607; C -0.149 -2.041 1.148; C 0.138 -0.968 2.050; H -1.106 0.780 2.726; H -2.945 -0.189 0.999; H -1.940 -2.434 -0.130; H 0.524 -2.860 0.894; H 1.054 -0.851 2.631; H 0.407 1.696 0.066; H 1.346 -0.443 -1.019"}}, {"species": "MoCpH2⁺", "spin": "triplet", "⟨S²⟩_in_ωB97M-V": 2.02, "spins_relaxed": ["singlet", "triplet", "quintet"], "starts_relaxed": {"by the learned potential": 62, "by DFT": 6}, "in_ωB97X-D3(BJ)": {"parts": [{"part": "Mo", "count": 1, "Hirshfeld_charge_e": 0.67, "Hirshfeld_spin": 1.83}, {"part": "Cp", "count": 1, "distances_Å": {"Mo–C": [2.237, 2.237, 2.24, 2.311, 2.311]}, "Hirshfeld_charge_e": 0.28, "Hirshfeld_spin": 0.15}, {"part": "H", "count": 1, "distances_Å": {"Mo–H": 1.835}, "Hirshfeld_charge_e": 0.03, "Hirshfeld_spin": 0.02}, {"part": "H", "count": 1, "distances_Å": {"Mo–H": 1.894}, "Hirshfeld_charge_e": 0.02, "Hirshfeld_spin": 0.0}], "angles_degrees": {"Cp–Mo–H": [119, 146], "H–Mo–H": [27]}, "zero_point_energy_eV": 2.829, "atoms_Å": "Mo 0.000 0.000 0.000; C -1.042 0.867 1.784; C -2.025 0.356 0.881; C -1.885 -1.069 0.802; C -0.797 -1.443 1.619; C -0.259 -0.251 2.208; H -0.938 1.899 2.119; H -2.778 0.951 0.359; H -2.503 -1.742 0.205; H -0.421 -2.457 1.766; H 0.592 -0.208 2.892; H 0.728 1.672 -0.202; H 1.099 1.262 -0.885"}}, {"species": "MoCpH2⁻", "spin": "quintet", "⟨S²⟩_in_ωB97M-V": 6.02, "spins_relaxed": ["singlet", "triplet", "quintet"], "electronic_energies_of_other_low_spins_over_this_one_eV": {"triplet": {"ωB97M-V": 0.15, "PBE0-D3(BJ)": 0.22, "r²SCAN-D4": 0.26, "B2GP-PLYP-D3(BJ)": 0.08}, "singlet": {"ωB97M-V": 0.34, "PBE0-D3(BJ)": 0.41, "r²SCAN-D4": 0.45, "B2GP-PLYP-D3(BJ)": 0.25, "note": "This is a mixture of spins (⟨S²⟩ is 0.78 in ωB97M-V), so the pure singlet's gap may differ much."}}, "starts_relaxed": {"by the learned potential": 66, "by DFT": 6}, "in_ωB97X-D3(BJ)": {"parts": [{"part": "Mo", "count": 1, "Hirshfeld_charge_e": 0.04, "Hirshfeld_spin": 3.54}, {"part": "Cp", "count": 1, "distances_Å": {"Mo–C": [2.489, 2.489, 2.491, 2.491, 2.515]}, "Hirshfeld_charge_e": -0.5, "Hirshfeld_spin": 0.35}, {"part": "H", "count": 2, "distances_Å": {"Mo–H": 1.793}, "Hirshfeld_charge_e": -0.27, "Hirshfeld_spin": 0.05}], "angles_degrees": {"Cp–Mo–H": [130], "H–Mo–H": [100]}, "zero_point_energy_eV": 2.508, "atoms_Å": "Mo 0.000 0.000 0.000; C -1.132 -0.221 2.205; C -2.063 -0.672 1.224; C -1.539 -1.854 0.635; C -0.284 -2.132 1.252; C -0.047 -1.139 2.242; H -1.243 0.665 2.831; H -3.005 -0.188 0.966; H -2.006 -2.440 -0.158; H 0.372 -2.972 1.015; H 0.830 -1.073 2.888; H 0.058 1.779 -0.215; H 1.092 -0.496 -1.333"}}], "notes_on_the_results": {"doubts": ["The quintet of MoCpH lies too close to its triplet to be sure of its spin."]}, "run_times": ["ωB97X-D3(BJ) relaxations of a neutral species, with its vibrations, and its single points in four functionals and with spin–orbit coupling, and its ions at that structure, its Hartree–Fock orbitals and its dipole in small fields, in PySCF, 2 runs (12 to 13 atoms): 566 to 1,597 s each on 8 vCPUs (AMD EPYC).", "CCSD(T) in a quadruple-zeta basis, in PySCF, 12 runs (12 to 13 atoms): 993 to 4,990 s each on 16 vCPUs (AMD EPYC, Intel Xeon).", "search over the ions' shapes, conformers and spins, with the learned potential OrbMol-v2, 4 runs (3 to 13 atoms): 19 to 143 s each on 4 vCPUs (AMD EPYC, Intel Xeon).", "ωB97X-D3(BJ) relaxations of a cation, with its vibrations, and its single points in four functionals and with spin–orbit coupling, in PySCF, 2 runs (12 to 13 atoms): 877 to 1,095 s each on 8 vCPUs (AMD EPYC).", "ωB97X-D3(BJ) relaxations of an anion, with its vibrations, and its single points in four functionals and with spin–orbit coupling, in PySCF, 2 runs (12 to 13 atoms): 770 to 1,997 s each on 8 vCPUs (AMD EPYC).", "search over shapes, conformers and spins, with the learned potential OrbMol-v2, 2 runs (3 to 12 atoms): 11 to 75 s each on 4 vCPUs (AMD EPYC).", "ωB97X-D3(BJ) relaxations of a neutral species, with its vibrations, and its single points in four functionals and with spin–orbit coupling, and its ions at that structure, its Hartree–Fock orbitals and its dipole in small fields, in PySCF, 3 runs (1 to 10 atoms): 6 to 519 s each on 4 vCPUs (AMD EPYC).", "CCSD(T) in a quadruple-zeta basis, in PySCF, 6 runs (1 to 3 atoms): 4 to 85 s each on 4 vCPUs (AMD EPYC).", "ωB97X-D3(BJ) relaxations of a cation, with its vibrations, and its single points in four functionals and with spin–orbit coupling, in PySCF, 3 runs (1 to 10 atoms): 4 to 537 s each on 4 vCPUs (AMD EPYC).", "ωB97X-D3(BJ) relaxations of an anion, with its vibrations, and its single points in four functionals and with spin–orbit coupling, in PySCF, 3 runs (1 to 10 atoms): 4 to 441 s each on 4 vCPUs (AMD EPYC).", "CCSD(T) in a quadruple-zeta basis, in PySCF, 3 runs (10 atoms): 145 to 487 s each on 8 vCPUs (AMD EPYC, Intel Xeon)."]}